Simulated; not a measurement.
{"formula": "LuZn3N3", "space_group": "P6_3/mmc", "property": "effective masses", "method": {"name": "r²SCAN without spin–orbit coupling or phonons, as the bare bands' conductivity masses, averaged over each edge's carriers at 300 K", "program": "The DFT code and BoltzTraP2 26.3.1"}, "notes": ["A carrier's mass is the harmonic mean over directions.", "The distance to the next band is the least at one k-point, among the states within 0.1 eV of the edge."], "caution": "Some of these results are doubtful; see the notes after them.", "structure": {"cell": {"a": 3.362, "c": 17.112}, "sites": [["Lu", "2a", 0, 0, 0], ["Zn", "2c", "1/3", "2/3", 0.25], ["Zn", "4f", "1/3", "2/3", 0.6317], ["N", "2d", "1/3", "2/3", 0.75], ["N", "4f", "1/3", "2/3", 0.0778]], "relaxed_in": "r²SCAN", "starting_structure": "a calculated one, made by putting other elements into a structure from the Materials Project or the Crystallography Open Database and relaxing it with the learned potential PET-OMat"}, "values": {"electron_mass_mₑ": 0.15, "electron_masses_by_direction_mₑ": {"in the ab plane": 0.14, "along c": 0.17}, "electron_density_of_states_mass_mₑ": 0.14, "effective_density_of_conduction_states_at_300_K_per_cm3": 1.3e+18, "conduction_bottom_at": "Γ", "distance_to_the_next_conduction_band_eV": 1.09, "hole_mass_mₑ": 0.82, "hole_masses_by_direction_mₑ": {"in the ab plane": 0.6, "along c": 3.3}, "hole_density_of_states_mass_mₑ": 1.5, "effective_density_of_valence_states_at_300_K_per_cm3": 4.7e+19, "valence_top_at": "Γ", "distance_to_the_next_valence_band_eV": 0.0}, "ground_state": {"method": "r²SCAN", "program": "dft", "energy_above_hull_meV_per_atom": 0, "magnetic_order": "none"}, "notes_on_the_results": {"notes": ["Two bands meet at the valence top, to within 5 meV.", "The gap of these bands, 0.77 eV, is well under HSE06's with spin–orbit coupling, 1.69, so a light band's mass is probably too light.", "The remaining notes are on the crystal's structure and ground state.", "At its size, the gap in r²SCAN is typically 20 to 40% too narrow, by our tests, and can be under half the real one."], "on_the_method": {"known_error": "These bands' gap is far from HSE06's, which our tests don't cover, and a light band's mass can then be off by a factor of two or more."}}, "run_times": {"this_property": ["r²SCAN single point with band energies, 4 runs (14 atoms, 162 k-points): from 21 s (bands at 19 k-points) to 27 s (bands at 40 k-points) on 4 vCPUs (Intel Xeon), summing to 96 s.", "r²SCAN single point with band energies, 2 runs (14 atoms, 162 k-points, bands at 320 k-points): 12 to 18 s each on 16 vCPUs (Intel Xeon).", "BoltzTraP2, band interpolation and Boltzmann transport (14 atoms, 5 bands, 111 irreducible k-points): 21 s on 4 vCPUs (Intel Xeon).", "Together these used 16 vCPU-minutes."]}}